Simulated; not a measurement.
{"formula": "Mg3PN", "space_group": "R-3c", "property": "dielectric response", "method": {"name": "r²SCAN perturbation theory, at 0 K", "program": "dft", "known_error": "In our tests against measurements, in r²SCAN, electronic permittivities of main-group and closed-shell compounds were typically 4% too high (65 crystals)."}, "notes": ["The indices and the reflectance, at normal incidence, hold well below the gap and above the vibrations, and the polarisability is by Clausius and Mossotti's relation. A single permittivity is a mean over directions, and the single index and the reflectance follow from the mean electronic permittivity. The principal indices are listed lowest first, and the birefringence is their spread.", "Tensors have x along a and y in the plane of a and b, and a Born tensor is that of the atom at its site's listed position, with a row for each direction of the field.", "The listed frequencies are harmonic, at Γ and transverse, with each degenerate set given once, and a negative one is imaginary. Stability away from Γ wasn't calculated.", "The remaining notes are on the crystal's structure and ground state.", "The gap in r²SCAN is typically 20 to 30% too narrow, by our tests."], "structure": {"cell": {"a": 5.902, "c": 14.311}, "sites": [["Mg", "18e", 0.4481, 0, 0.25], ["P", "6a", 0, 0, 0.25], ["N", "6b", 0, 0, 0]], "relaxed_in": "r²SCAN", "starting_structure": "a calculated one from the Alexandria database"}, "values": {"static_permittivity": null, "electronic_permittivity": 7.65, "ionic_permittivity": null, "refractive_index": 2.77, "principal_refractive_indices": [2.76, 2.76, 2.779], "birefringence": 0.019, "reflectance_below_the_gap": 0.22, "electronic_polarisability_Å3_per_formula_unit": 11.8, "static_permittivity_tensor": null, "electronic_permittivity_tensor": [[7.62, 0, 0], [0, 7.62, 0], [0, 0, 7.72]], "born_charges_e": [{"site": "Mg", "mean": 2.21, "tensor": [[2.41, 0, 0], [0, 2.01, -0.39], [0, -0.4, 2.23]]}, {"site": "P", "mean": -3.33, "tensor": [[-3.32, 0, 0], [0, -3.32, 0], [0, 0, -3.33]]}, {"site": "N", "mean": -3.32, "tensor": [[-3.3, 0.17, 0], [-0.17, -3.3, 0], [0, 0, -3.36]]}], "infrared_active_frequencies_cm-1": [139, 146, 244, 327, 347, 535, 557, 562], "permittivity_that_each_adds": null, "other_optical_frequencies_cm-1": [-46, 140, 202, 230, 271, 278, 296, 341, 502, 530], "highest_polar_longitudinal_frequency_cm-1": 637}, "ground_state": {"method": "r²SCAN", "program": "dft", "energy_above_hull_meV_per_atom": 0, "magnetic_order": "none"}, "notes_on_the_results": {"notes": ["The static permittivity is too unsure to count as a result. A vibration at Γ is imaginary, at 46i cm⁻¹, so in r²SCAN the crystal would distort, unless zero-point motion or heat holds it. The ions' response holds only at a minimum. Moving the atoms along the vibration at 46i cm⁻¹ would lower the space group to C2/c, or further, depending on how its components are combined. As calculated, the static permittivity would be 23.0 in the plane of a and b and 43.7 along c, with a mean of 29.9.", "The lowest optical vibration's kinetic energy is 98% Mg, and the highest one's 70% N and 29% Mg.", "The structure's symmetry forbids piezoelectricity."]}, "run_times": {"this_property": ["r²SCAN DFPT Γ-point phonons, permittivity and Born charges with their ground state (10 atoms, 5×5×5 k-mesh, further k-points of its own for the field's response): 26 s on 16 vCPUs (Intel Xeon)."]}}